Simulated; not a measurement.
{"formula": "ScZrAg", "space_group": "C2/m", "property": "relaxed structure and formation energy", "method": {"name": "r²SCAN", "program": "dft", "known_error": "On alloys and other crystals with few anions or none in our tests, it missed measured formation enthalpies by 0.05 eV per atom and volumes by 1.5% on average. Its competing phases and elements may have used any of our builds. Put on one zero, their energies agreed within 0.13 meV per atom in nine of ten, but about one magnetic run in fifty ended in another state."}, "notes": ["A learned potential took the relaxation's first steps, and DFT finished it. No distortion of lower symmetry was looked for, except any that an order of spins or orbitals brings, so the crystal may be unstable against one.", "The hull is built from a list of measured and predicted phases of these elements, in the same method. Most of those were relaxed by a learned potential and then loosely by DFT, which in a few left the potential's cell as it was.", "In our tests the cohesive energies of 22 transition metals missed by 0.4 eV per atom on average, and a compound carries its elements' errors in proportion.", "The states at the Fermi level are averaged over about 0.1 eV.", "The formation energy is relative to hcp Sc (ferromagnetic in r²SCAN, unlike the real metal; the moments lower that metal by about 40 meV per Sc atom), ω-Zr (lower in r²SCAN than its usual form) and fcc Ag.", "Our list of phases has no other structure of this formula, so none was compared."], "structure": {"cell": {"a": 10.179, "b": 3.217, "c": 8.506, "beta": 114.2}, "sites": [["Sc", "4i", 0.0019, 0, 0.2111], ["Zr", "4i", 0.347, 0, 0.438], ["Ag", "4i", 0.3149, 0, 0.9041]], "relaxed_in": "r²SCAN", "before_relaxation": {"source": "a calculated one from the Alexandria database", "space_group": "C2/m", "cell": {"a": 10.239, "b": 3.22, "c": 8.544, "beta": 114.29}, "sites": [["Sc", "4i", 0.0007, 0, 0.2144], ["Zr", "4i", 0.3463, 0, 0.4382], ["Ag", "4i", 0.3171, 0, 0.9036]]}}, "values": {"formation_energy_eV_per_atom": -0.125, "energy_above_hull_meV_per_atom": 52, "cohesive_energy_eV_per_atom": 4.32, "band_gap_eV": 0.0, "states_at_fermi_level_per_eV_per_atom": 0.62, "unenhanced_sommerfeld_coefficient_mJ_per_K2_per_mol_of_atoms": 1.45, "density_g_per_cm3": 6.38, "volume_Å3_per_atom": 21.17, "magnetic_order": "none", "dimensions_of_bonding": 3, "is_polar": false, "nearest_neighbours_Å": {"Zr–Zr": 2.85, "Sc–Ag": 2.92}, "neighbours": {"Sc": "5 Ag (2 at 2.92, 1 at 2.96 and 2 at 2.99 Å), 5 Zr (2 at 3.18, 1 at 3.24 and 2 at 3.36 Å) and 3 Sc (2 at 3.22 and 1 at 3.57 Å)", "Zr": "5 Zr (1 at 2.85, 2 at 3.05 and 2 at 3.22 Å), 2 Ag at 3.14 Å and 5 Sc (2 at 3.18, 1 at 3.24 and 2 at 3.36 Å) [cuboctahedron]", "Ag": "5 Sc (2 at 2.92, 1 at 2.96 and 2 at 2.99 Å), 5 Ag (2 at 2.96, 2 at 3.22 and 1 at 3.44 Å) and 2 Zr at 3.14 Å [cuboctahedron]"}, "lowest_mixture_of_other_formulas": [{"formula": "ScAg", "space_group": "Pm-3m", "share_of_atoms": 0.667, "formation_energy_eV_per_atom": -0.266, "structure_is_from": "the Materials Project"}, {"formula": "Zr", "share_of_atoms": 0.333}], "energy_above_that_mixture_meV_per_atom": 52}, "notes_on_the_results": {"notes": ["No lower state came from starting with parallel or opposed spins."]}, "run_times": {"relaxation_and_ground_state": ["The learned potential PET-MAD, first guess at the structure, which DFT may not use (6 atoms): 12 s on 4 vCPUs (AMD EPYC).", "r²SCAN single point, 8 runs (6 atoms): from 8 s (288 k-points, light settings) to 49 s (735 k-points) on 4 vCPUs, summing to 3.2 min.", "r²SCAN single point, 4 runs (12 atoms, 144 k-points, spin-polarised, light settings): 8 to 24 s each on 16 vCPUs, summing to 53 s.", "r²SCAN relaxation (6 atoms, 288 k-points, 6 steps): 19 s on 16 vCPUs (Intel Xeon).", "r²SCAN single point with band energies (6 atoms, 400 k-points, bands at 467 k-points): 8 s on 16 vCPUs (AMD EPYC).", "Together these used 35 vCPU-minutes."]}}